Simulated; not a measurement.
{"property": "binding energies and charge levels of a defect pair", "host": "bulk 2H-WSe₂", "formula": "WSe2", "space_group": "P6_3/mmc", "defect": "N on a site of Se next to a vacancy of W", "symbol": "N_Se–v_W", "method": "The defects' values and the gaps are calculated by DFT, and not measured. The main ones are the hybrid HSE06's, with r²SCAN's beside them where those were obtained. The program is the DFT code, a plane-wave PAW code, at 420 eV, with one mean-value k-point in each supercell. In every functional the cell is held at the measured lattice, and the host's sites and the distances between them are r²SCAN's. At each charge r²SCAN relaxed many starts in the small cell (sites, bonds made or broken, spins and random moves), and the best of those in the main cell. HSE06 then relaxed the best few at the charges that might be stable, with further starts where a carrier might settle on one atom. Charged cells have Kumagai and Oba's correction (Phys. Rev. B 89, 195205), by our own code, with the static permittivity. Band edges are the perfect crystal's in the same functional, a hybrid's from a coarse mesh plus r²SCAN's change to a fine one, and they aren't shifted to the measured gap. As a check of the size, r²SCAN's lowest structures were relaxed again in the large cell. There is no spin–orbit coupling, dispersion term or vibrational energy. Each run's spin is collinear and fixed. Open shells with no net spin were tried only on dangling bonds in a covalent crystal, or where some moments had turned over by themselves. Holes on separate anions were mostly tried only with parallel spins, so their net spin is undecided.", "known_error": "Against 60 measured levels of pairs, most of them in Si and none a deep one in an oxide, this method's HSE06 missed by 0.09 eV on average and by at most 0.42, so close levels or spins may be in the wrong order, and 14 of the 60 came out metastable or at or beyond a band's edge. Against 18 measured binding energies HSE06 missed by 0.21 eV on average and by at most 0.74, nearly always binding too strongly. Other functionals' values weren't checked against measurements. Levels in wide-gap oxides and nitrides are probably less sure, since they move with the share of exact exchange. The large cell moved about 95% of r²SCAN's levels and bindings by 0.09 eV or less, though it tends to move a layered host's further. Searching 61 defects again, with three times the random moves, found a lower state in HSE06 for 5 of them, by 0.2 to 0.5 eV, and at 7 of 183 stable charges.", "definitions": "The two parts are nearest neighbours of their kinds of site, and an interstitial lies beside its partner or on an atom beside it. A binding energy is the separate parts' energy less the pair's, so it's positive where they attract. At a fixed charge the parts share it in the cheapest way that their counted states allow, which may leave a hole (h⁺) or an electron (e⁻) to the crystal. At a given Fermi level each has its own stable charge, and electrons come and go at that level. A neutral defect is the lowest of its neutral state and its charged ones with their carriers given to the crystal, at the band's edge or self-trapped. Each charge has the lowest sites, shape and spin that were found for it, so a level may join states on unlike sites. Levels are thermodynamic. Stable charges, structures and unlabelled values are HSE06's. A level at or just beyond an edge is of a localised state, and may lie inside the real gap, above all where HSE06's is too narrow. Another functional's values are for the same charges, from its own valence band, and may lie outside its own gap. They're left out where no such state was obtained in it, or its lowest isn't counted. A state isn't counted if a carrier has over 30% of its weight spread on the far half of the atoms, so shallow, hydrogen-like levels are missing, and such a donor or acceptor shows as charged across the gap. Nor is one in which the host breaks down at an extreme charge, by joining its anions with more holes than the parts bring or by further atoms leaving their sites, though most that have a milder charge's shape do count, as do most pairs with v_O at +2. Such states weren't searched in full. A state's energy is its cell's less the perfect cell's, with its electrons exchanged at the valence band's top and no reservoir for its atoms. Its nearest atoms are in Å from its middle. An atom's moment is the spin in its share of the cell, which can be a neighbour's dangling bond's. A small v is a vacancy.", "notes_with_values_in_HSE06_unless_they_name_another_method": ["Some of these results are doubtful; see the notes after them."], "band_gap_eV": {"HSE06": 1.45, "r2SCAN": 1.1}, "binding_energies": {"at_fixed_charge": [{"reaction": "N_Se(0) + v_W(0) → N_Se–v_W(0)", "binding_eV": {"HSE06": -0.12, "r2SCAN": -0.24, "r2SCAN_in_the_large_cell": -0.26}}, {"reaction": "N_Se(-1) + v_W(0) → N_Se–v_W(-1)", "binding_eV": {"HSE06": -0.06, "r2SCAN": -0.16, "r2SCAN_in_the_large_cell": -0.19}}, {"reaction": "N_Se(-1) + v_W(-1) → N_Se–v_W(-2)", "binding_eV": {"HSE06": -0.43, "r2SCAN": -0.48, "r2SCAN_in_the_large_cell": -0.46}}, {"reaction": "N_Se(-1) + v_W(-2) → N_Se–v_W(-3)", "binding_eV": {"HSE06": -0.74, "r2SCAN": -0.78, "r2SCAN_in_the_large_cell": -0.73}}], "by_fermi_level_in_HSE06": [{"fermi_level": "the valence band's top", "reaction": "N_Se(0) + v_W(0) → N_Se–v_W(0)", "binding_eV": {"HSE06": -0.12}}, {"fermi_level": "mid-gap", "reaction": "N_Se(-1) + v_W(-1) → N_Se–v_W(-1) + e⁻", "binding_eV": {"HSE06": -0.32}}, {"fermi_level": "the conduction band's bottom", "reaction": "N_Se(-1) + v_W(-3) → N_Se–v_W(-3) + e⁻", "binding_eV": {"HSE06": -0.79}}], "between_neutral_defects_in_HSE06": {"binding_eV": {"HSE06": -0.12}, "with_their_carriers_in_the_crystal": []}}, "stable_charges_in_HSE06": [0, -1, -2, -3], "charge_transition_levels": [{"transition": "(0/-1)", "above_valence_band_eV": {"HSE06": 0.29, "r2SCAN": 0.15, "r2SCAN_in_the_large_cell": 0.14}, "below_conduction_band_in_HSE06_eV": 1.16}, {"transition": "(-1/-2)", "above_valence_band_eV": {"HSE06": 0.83, "r2SCAN": 0.63, "r2SCAN_in_the_large_cell": 0.6}, "below_conduction_band_in_HSE06_eV": 0.61}, {"transition": "(-2/-3)", "above_valence_band_eV": {"HSE06": 1.24, "r2SCAN": 1.03, "r2SCAN_in_the_large_cell": 0.95}, "below_conduction_band_in_HSE06_eV": 0.21}], "levels_at_or_just_beyond_an_edge_in_HSE06": [{"transition": "(+1/0)", "above_valence_band_eV": {"HSE06": -0.07, "r2SCAN": -0.21, "r2SCAN_in_the_large_cell": -0.2}, "below_conduction_band_in_HSE06_eV": 1.52}], "parts_alone": {"N_Se": {"stable_charges_in_HSE06": [0, -1], "charge_transition_levels": [{"transition": "(0/-1)", "above_valence_band_eV": {"HSE06": 0.35, "r2SCAN": 0.23, "r2SCAN_in_the_large_cell": 0.21}, "below_conduction_band_in_HSE06_eV": 1.09}], "levels_at_or_just_beyond_an_edge_in_HSE06": [{"transition": "(+1/0)", "above_valence_band_eV": {"HSE06": -0.05, "r2SCAN": -0.1, "r2SCAN_in_the_large_cell": -0.08}, "below_conduction_band_in_HSE06_eV": 1.5}]}, "v_W": {"stable_charges_in_HSE06": [0, -1, -2, -3], "charge_transition_levels": [{"transition": "(0/-1)", "above_valence_band_eV": {"HSE06": 0.46, "r2SCAN": 0.32, "r2SCAN_in_the_large_cell": 0.32}, "below_conduction_band_in_HSE06_eV": 0.99}, {"transition": "(-1/-2)", "above_valence_band_eV": {"HSE06": 0.92, "r2SCAN": 0.73, "r2SCAN_in_the_large_cell": 0.69}, "below_conduction_band_in_HSE06_eV": 0.52}, {"transition": "(-2/-3)", "above_valence_band_eV": {"HSE06": 1.39, "r2SCAN": 1.19, "r2SCAN_in_the_large_cell": 1.12}, "below_conduction_band_in_HSE06_eV": 0.05}], "levels_at_or_just_beyond_an_edge_in_HSE06": [{"transition": "(+1/0)", "above_valence_band_eV": {"HSE06": -0.01, "r2SCAN": -0.21, "r2SCAN_in_the_large_cell": -0.17}, "below_conduction_band_in_HSE06_eV": 1.45}]}}, "states": [{"method": "HSE06", "charge": 2, "stable_for_fermi_levels_eV": null, "net_spin_μB": 1, "structure": "One N lies 0.86 Å from a 3-fold site of Se, with 2 W at 1.86 to 1.87 Å. A 6-fold site of W is empty, 2.39 Å from the N. Its largest moments, in μB, are 0.42 on Se, 0.41 on Se, 0.36 on Se, -0.29 on W, -0.29 on W and 0.20 on Se.", "energy_eV": {"HSE06": 15480.572}, "of_which_Kumagai_Oba_correction_eV": -0.115}, {"method": "HSE06", "charge": 1, "stable_for_fermi_levels_eV": null, "net_spin_μB": 0, "structure": "One N lies between the sites, with 2 W at 1.99 Å and 1 Se at 2.02 Å. A 6-fold site of W is empty, 2.00 Å from the N. A 3-fold site of Se is empty, 1.29 Å from the N. The two empty sites are 2.52 Å apart. Its largest moments, in μB, are 0.34 on W, 0.31 on W, -0.30 on Se, -0.29 on Se, -0.27 on Se and -0.24 on Se.", "energy_eV": {"HSE06": 15480.137}, "of_which_Kumagai_Oba_correction_eV": -0.156}, {"method": "HSE06", "charge": 0, "stable_for_fermi_levels_eV": [0.0, 0.29], "net_spin_μB": 3, "structure": "One N lies 0.89 Å from a 3-fold site of Se, with 2 W at 1.88 to 1.89 Å. A 6-fold site of W is empty, 2.30 Å from the N. Its largest moments, in μB, are 0.34 on N, 0.34 on W, 0.34 on W, 0.32 on Se, 0.31 on Se and 0.23 on Se.", "energy_eV": {"HSE06": 15480.063}, "of_which_Kumagai_Oba_correction_eV": 0, "nearest_atoms": ["N 0.93 0.54 -0.41", "W 2.33 -0.39 0.45", "W 0.83 2.22 0.46", "Se -0.94 -2.34 1.95", "Se -2.50 0.35 1.95", "Se -0.96 -2.36 -1.21", "Se -2.53 0.35 -1.21", "Se 0.92 0.53 2.36", "Se 2.39 3.25 -1.24", "Se 4.01 0.44 -1.24", "W -2.63 2.26 0.39", "Se -0.88 3.14 -1.21", "Se 2.28 -2.34 -1.21", "W 0.64 -3.41 0.39", "W -2.60 -3.41 0.38", "W -4.26 -0.54 0.38"], "next_state_found": {"method": "HSE06", "higher_by_eV": {"HSE06": 0.02}, "net_spin_μB": 1, "structure": "One N lies 0.88 Å from a 3-fold site of Se, with 2 W at 1.87 to 1.90 Å. A 6-fold site of W is empty, 2.31 Å from the N. Its largest moments, in μB, are 0.34 on W, 0.33 on Se, 0.32 on W, 0.31 on Se, -0.27 on N and 0.23 on Se."}}, {"method": "HSE06", "charge": -1, "stable_for_fermi_levels_eV": [0.29, 0.83], "net_spin_μB": 2, "structure": "One N lies 0.81 Å from a 3-fold site of Se, with 2 W at 1.89 to 1.90 Å. A 6-fold site of W is empty, 2.29 Å from the N. Its largest moments, in μB, are 0.35 on W, 0.34 on W, 0.33 on Se, 0.30 on Se, 0.24 on Se and 0.22 on Se.", "energy_eV": {"HSE06": 15480.354}, "of_which_Kumagai_Oba_correction_eV": 0.41, "nearest_atoms": ["N -0.91 0.53 -0.44", "W -0.87 2.17 0.49", "W -2.33 -0.33 0.49", "Se 0.93 -2.30 1.98", "Se 2.49 0.36 1.99", "Se 0.95 -2.34 -1.18", "Se 2.52 0.35 -1.18", "Se -0.98 0.57 2.44", "Se -2.39 3.25 -1.19", "Se -4.02 0.45 -1.19", "Se -2.28 -2.30 -1.17", "Se 0.86 3.12 -1.17", "W -0.66 -3.38 0.42", "W 2.62 2.27 0.42", "W 2.58 -3.39 0.41", "W 4.25 -0.53 0.41"], "next_state_found": {"method": "HSE06", "higher_by_eV": {"HSE06": 0.04}, "net_spin_μB": 0, "structure": "One N lies 0.80 Å from a 3-fold site of Se, with 2 W at 1.89 to 1.90 Å. A 6-fold site of W is empty, 2.29 Å from the N. Its largest moments, in μB, are 0.39 on W, 0.36 on W, -0.30 on Se, -0.25 on Se, -0.22 on Se and -0.19 on Se."}}, {"method": "HSE06", "charge": -2, "stable_for_fermi_levels_eV": [0.83, 1.24], "net_spin_μB": 1, "structure": "One N lies 0.81 Å from a 3-fold site of Se, with 2 W at 1.89 Å. A 6-fold site of W is empty, 2.30 Å from the N. Its largest moments, in μB, are 0.27 on W, 0.20 on Se, 0.19 on W and 0.13 on Se.", "energy_eV": {"HSE06": 15481.188}, "of_which_Kumagai_Oba_correction_eV": 1.08, "nearest_atoms": ["N 0.92 0.53 0.44", "W 2.32 -0.34 -0.48", "W 0.86 2.18 -0.50", "Se -0.93 -2.33 -1.95", "Se -2.52 0.34 1.14", "Se -2.51 0.43 -2.06", "Se -0.90 -2.44 1.27", "Se 0.98 0.55 -2.44", "Se 2.38 3.25 1.19", "Se 4.02 0.44 1.20", "Se -0.87 3.12 1.15", "Se 2.29 -2.32 1.19", "W 0.64 -3.42 -0.37", "W -2.63 2.27 -0.47", "W -2.57 -3.39 -0.41", "W -4.22 -0.54 -0.41"], "next_state_found": {"method": "HSE06", "higher_by_eV": {"HSE06": 0.12}, "net_spin_μB": 3, "structure": "One N lies 0.82 Å from a 3-fold site of Se, with 2 W at 1.84 to 1.96 Å. A 6-fold site of W is empty, 2.26 Å from the N. Its largest moments, in μB, are 0.41 on W, 0.37 on Se, 0.35 on W, 0.35 on Se, 0.33 on W and 0.25 on W."}}, {"method": "HSE06", "charge": -3, "stable_for_fermi_levels_eV": [1.24, 1.45], "net_spin_μB": 0, "structure": "One N lies 0.82 Å from a 3-fold site of Se, with 2 W at 1.88 to 1.89 Å. A 6-fold site of W is empty, 2.31 Å from the N.", "energy_eV": {"HSE06": 15482.423}, "of_which_Kumagai_Oba_correction_eV": 1.998, "nearest_atoms": ["N 0.93 0.53 0.44", "W 0.87 2.17 -0.48", "W 2.32 -0.35 -0.49", "Se -0.91 -2.34 -1.98", "Se -2.51 0.40 -2.01", "Se -2.55 0.40 1.21", "Se -0.93 -2.42 1.23", "Se 0.97 0.56 -2.44", "Se 4.00 0.44 1.19", "Se 2.38 3.25 1.20", "Se -0.87 3.12 1.16", "Se 2.27 -2.32 1.17", "W 0.63 -3.42 -0.41", "W -2.66 2.25 -0.41", "W -2.60 -3.36 -0.41", "W -4.21 -0.57 -0.41"], "next_state_found": {"method": "HSE06", "higher_by_eV": {"HSE06": 0.14}, "net_spin_μB": 2, "structure": "One N lies 0.84 Å from a 3-fold site of Se, with 2 W at 1.88 to 1.90 Å. A 6-fold site of W is empty, 2.26 Å from the N. Its largest moments, in μB, are 0.39 on W, 0.37 on W, 0.33 on W, 0.29 on W, 0.19 on W and 0.16 on W."}}, {"method": "HSE06", "charge": -4, "stable_for_fermi_levels_eV": null, "net_spin_μB": 1, "structure": "One N lies 0.87 Å from a 3-fold site of Se, with 2 W at 1.88 to 1.89 Å. A 6-fold site of W is empty, 2.27 Å from the N. Its largest moments, in μB, are 0.38 on W and 0.37 on W.", "energy_eV": {"HSE06": 15484.215}, "of_which_Kumagai_Oba_correction_eV": 3.156}, {"method": "HSE06", "charge": -5, "stable_for_fermi_levels_eV": null, "net_spin_μB": 0, "structure": "One N lies 0.88 Å from a 3-fold site of Se, with 2 W at 1.88 to 1.89 Å. A 6-fold site of W is empty, 2.23 Å from the N.", "energy_eV": {"HSE06": 15486.521}, "of_which_Kumagai_Oba_correction_eV": 4.488}], "search": {"charges_tried": [-5, -4, -3, -2, -1, 0, 1, 2, 3], "r2SCAN_relaxations_in_the_small_cell": 384, "r2SCAN_relaxations_in_the_main_cell": 52, "HSE06_relaxations": 27}, "host_crystal": {"lattice": "measured (Schutte et al., Journal of Solid State Chemistry, 1987, doi:10.1016/0022-4596(87)90057-0), with the atoms relaxed in r²SCAN", "primitive_cell_Å": ["3.2820 0.0000 0.0000", "-1.6410 2.8423 0.0000", "0.0000 0.0000 12.9600"], "atoms_Å": ["W 0.0000 1.8949 3.2400", "W 1.6410 0.9474 9.7200", "Se 0.0000 1.8949 8.0526", "Se 1.6410 0.9474 4.9074", "Se 1.6410 0.9474 1.5726", "Se 0.0000 1.8949 11.3874"], "static_permittivity_in_r2SCAN_xx_yy_zz": [14.7, 14.7, 6.8], "supercells": {"small": {"atoms": 72, "nearest_image_Å": 11.4}, "main": {"atoms": 120, "nearest_image_Å": 13.1, "matrix": [[0, -4, 0], [1, 0, 1], [-5, -3, 0]], "k_point": [0.23, 0.27, 0.25]}, "large": {"atoms": 240, "nearest_image_Å": 18.3}}}, "notes_on_the_results": {"notes_with_values_in_HSE06_unless_they_name_another_method": ["N_Se–v_W(+1) has another spin within 0.1 eV, so its spin is undecided.", "N_Se–v_W(0) was, in r²SCAN, 0.42 eV lower with its parts further apart, which isn't counted.", "N_Se–v_W(0) has another spin within 0.1 eV, so its spin is undecided.", "N_Se–v_W(-1) has another spin within 0.1 eV, so its spin is undecided.", "v_W(+1) has another spin within 0.1 eV, so its spin is undecided.", "v_W(0) has another spin within 0.1 eV, so its spin is undecided.", "v_W(-1) has another spin within 0.1 eV, so its spin is undecided.", "v_W(-2) has another spin within 0.1 eV, so its spin is undecided.", "v_W(-3) has another spin within 0.1 eV, so its spin is undecided."]}, "run_times": ["search of many r²SCAN relaxations, four at a time, in the small cell, 14 runs (71 to 72 atoms): 1,529 to 4,009 s each on 16 vCPUs (AMD EPYC).", "r²SCAN relaxation, in the main cell, 59 runs: 88 to 1,062 s each on 8 vCPUs (AMD EPYC).", "HSE06 band edges, in the primitive cell (6 atoms): 15 s on 32 vCPUs (AMD EPYC).", "r²SCAN band edges, in the primitive cell, 2 runs (6 atoms): 6 to 10 s each on 32 vCPUs (AMD EPYC).", "HSE06 relaxation, in the main cell, 28 runs: 8 to 52 s each on one H100.", "r²SCAN relaxation, in the large cell, 6 runs: 6 to 16 s each on one H100."]}